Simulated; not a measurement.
{"series": "Ir(MeCp)(chd)* (MeCp is methylcyclopentadienyl, C6H7) (chd is 1,3-cyclohexadiene, C6H8), on the clean faces of conductors", "what_changes": "the face", "about": "These values are gathered from the members' own records, and the series may have further members that aren't given here. A pair of members is compared in the methods that have both. The methods disagree on it if two put it in opposite orders, each by more than any stated margin, and it's otherwise too close to tell if one is within that margin. Signs are counted likewise. A percentage is null where the mean size is within the margin. Agreement between methods doesn't show that they're right.", "quantities": [{"quantity": "the energy of Ir(MeCp)(chd)(g) → Ir(MeCp)(chd)*, in eV", "methods_and_checks": ["Plane-wave PAW DFT. rev-vdW-DF2 made the structures and vibrations, from starts that learned potentials proposed, and r²SCAN+rVV10, optB88-vdW and RPBE are single points on those structures. optB88-vdW is close kin to rev-vdW-DF2, so their agreement shows little, and RPBE has no dispersion, so it binds large fragments too weakly. A star marks what is adsorbed. Each fragment is alone in its cell on a clean face, where a film that grows is crowded and rough. Energies are electronic, with no zero-point energy unless they say so. Against 9 binding energies of H, O and small molecules on Ru, Rh and Ir, derived from measurements, the mean absolute error was 0.33 eV (29% of the mean size) in rev-vdW-DF2, 0.49 (43%) in r²SCAN+rVV10, 0.33 (29%) in optB88-vdW and 0.29 (25%) in RPBE. In rev-vdW-DF2, all of them were too strong. RPBE's error is mostly that of NH₃ and two alkanes, which it binds too weakly or not at all. In rev-vdW-DF2, 7 differences between them of over 0.2 eV (0.61 on average) were 25% off, and 100% had the right sign. So rev-vdW-DF2 missed our pass mark (0.2 eV and 25%, with differences under 50% off and 85% right in sign). Trends between faces are barely tested. No measured case had a halogen, a precursor or a large ligand, or was on Mo or a compound. In all 26 whole reactions that were checked against tabulated enthalpies (of metal halides, carbonyls and RuO₄), all four methods put the way from the gaseous precursor to the film too far uphill, by a mean 1.6 to 1.9 eV a molecule (47% to 57% of the mean size). Their spread doesn't show this error, and how it's shared among the steps is unknown."], "members": [{"member": "Ir(100)", "note": "It has a ring that lies on the slab, and holds its Ir by only one carbon, so it's well on the way to splitting.", "rev-vdW-DF2": -4.62, "r²SCAN+rVV10": -5.21, "optB88-vdW": -4.53, "RPBE": -1.92}, {"member": "Ir(111)", "rev-vdW-DF2": -1.18, "r²SCAN+rVV10": -1.57, "optB88-vdW": -1.26, "RPBE": 0.53}, {"member": "Ir(211)", "note": "It has a ring that lies on the slab, and holds its Ir by only one carbon, so it's well on the way to splitting. In DFT 1 of its 4 starts didn't stay whole, and the lowest of those became Ir(chd)* + (MeCp)*, so this minimum may be a high and short-lived one, whose energy is no guide to how strongly the face binds it.", "rev-vdW-DF2": -4.9, "r²SCAN+rVV10": -5.58, "optB88-vdW": -4.77, "RPBE": -1.95}], "agreement": {"margin": 0.05, "all methods but RPBE": {"on_each_member's_sign": {"agree": 3, "disagree": 0}, "on_each_pair's_order": {"agree": 3, "disagree": 0}}, "all methods": {"on_each_member's_sign": {"agree": 2, "disagree": 1}, "on_each_pair's_order": {"agree": 2, "disagree": 0, "too_close_to_tell": 1}}, "r²SCAN+rVV10 against rev-vdW-DF2": {"on_each_member's_sign": {"agree": 3, "disagree": 0}, "on_each_pair's_order": {"agree": 3, "disagree": 0}, "mean_difference": -0.553, "mean_absolute_difference_as_percent_of_the_mean_size": 15.5, "mean_absolute_difference_in_changes_between_members_as_percent_of_their_mean_size": 7.8}, "optB88-vdW against rev-vdW-DF2": {"on_each_member's_sign": {"agree": 3, "disagree": 0}, "on_each_pair's_order": {"agree": 3, "disagree": 0}, "mean_difference": 0.0467, "mean_absolute_difference_as_percent_of_the_mean_size": 2.8, "mean_absolute_difference_in_changes_between_members_as_percent_of_their_mean_size": 5.6}, "RPBE against rev-vdW-DF2": {"on_each_member's_sign": {"agree": 2, "disagree": 1}, "on_each_pair's_order": {"agree": 2, "disagree": 0, "too_close_to_tell": 1}, "mean_difference": 2.45, "mean_absolute_difference_as_percent_of_the_mean_size": 68.8, "mean_absolute_difference_in_changes_between_members_as_percent_of_their_mean_size": 33.3}}}]}